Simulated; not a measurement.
{"formula": "Ca3SiO", "space_group": "Imma", "property": "point defect", "of": {"defect": "O on Si's site"}, "method": {"name": "r²SCAN supercell at one k-point, searched from several starting structures in PBEsol, corrected for its size, and set against HSE06's band edges", "program": "VASP 6.6.1, with our DFT code for the band edges and the permittivity, and pydefect 0.10.1 for the correction", "known_error": "This sort of defect wasn't checked systematically, but donors' levels deeper than 0.1 eV were 0.4 eV from measured ones on average, and anion vacancies' 0.6 eV; formation energies were 0.5 eV off for Schottky and Frenkel pairs, nearly all in halides, and a like calculation of neutral oxygen vacancies was 0.8 eV off."}, "notes": ["Charges from +2 to 0 were calculated, in a supercell of 60 atoms whose images lie 11.5 Å apart. There, at one mean-value k-point, away from Γ, VASP relaxed nine defect structures with PBEsol, and then, with r²SCAN, the best at each charge that the defect held. A relaxation stops, often at its first step in the second functional, once it is predicted to gain under 4 meV more in the first or 8 meV in the second, and that gain is counted. One that runs out of steps may have up to 50 meV left. The size correction (after Kumagai and Oba) uses a static permittivity of 28 to 32 by axis, from our DFT code's perturbation theory with r²SCAN. That functional gives this crystal a direct gap of only 0.30 eV, so the permittivity is a rough one, from a coarse k-mesh that avoids the points of high symmetry.", "O₂ is taken as no richer than at 1000 K and 1 bar, and all else is at 0 K.", "Only the nearest neighbours are listed, so longer bonds may be left out.", "The remaining notes are on the crystal's structure and ground state.", "A measured crystal that otherwise matches it is reported with a distortion to a lower symmetry, which the calculated one lacks."], "caution": "Some of these results are doubtful; see the notes after them.", "values": {"host_band_gap_eV": 0.59, "stable_charges": [1, 0], "further_charges_may_be_stable": true, "transition_levels": [{"charges": "+1/0", "above_valence_band_eV": 0.33, "below_conduction_band_eV": 0.26}], "formation_energy_with_fermi_level_at_valence_band_top_eV": {"+2": 2.51, "+1": 2.23, "0": 2.56}, "formation_energy_with_fermi_level_in_mid_gap_eV": 2.53, "growth_for_these_energies": {"favours_the_defect": "most", "chemical_potentials_from_elements_at_0_K_eV": {"O": -6.44, "Si": -1.76}, "in_equilibrium_with": ["elemental Ca", "solid CaO from the Materials Project"]}, "opposite_growth": {"chemical_potentials_from_elements_at_0_K_eV": {"O": -6.12, "Si": -0.79}, "in_equilibrium_with": ["solid CaSi from the Materials Project", "solid Ca₅Si₃ from the Materials Project"], "adds_to_formation_energy_eV": 0.66}, "unpaired_electrons": {"+1": 1, "0": 0}, "capture_of_a_carrier": {"charge_before": 0, "captures": "hole", "zero_phonon_line_eV": 0.33, "relaxation_energy_eV": 0.28, "mean_phonon_energy_meV": 37, "huang_rhys_factor": 7.6, "classical_barrier_to_nonradiative_capture_eV": 0.0, "emission_peak_if_radiative_eV": null, "emission_width_at_300_K_eV": null}}, "structure": {"cell": {"a": 6.636, "b": 9.387, "c": 6.659}, "sites": [["Ca", "4e", 0, 0.25, 0.0361], ["Ca", "8g", 0.25, 0.5184, 0.25], ["Si", "4e", 0, 0.25, 0.501], ["O", "4a", 0, 0, 0]], "relaxed_in": "r²SCAN", "starting_structure": "a calculated one from the Materials Project"}, "ground_state": {"method": "r²SCAN", "program": "our DFT code", "energy_above_hull_meV_per_atom": 0, "magnetic_order": "none"}, "notes_on_the_results": {"notes": ["Aligned by the mean electrostatic potential, HSE06's valence-band top lies 0.17 eV below r²SCAN's, and its conduction-band bottom 0.11 eV above r²SCAN's, whose gap is 0.30 eV with the supercell's settings. Unless it is said below, a deep level stays put while those edges move, so its depth changes by that edge's shift.", "At a charge of +1, with one unpaired electron and 35% of the atoms' spin on one O and one Ca, it has 5 Ca at 2.28 to 2.40 Å, where Si had 12 Ca at 3.10 to 3.56 Å (of which 7 Ca are now 4.07 to 4.75 Å away), and lies 1.5 Å off the site. At a charge of 0, it has 5 Ca at 2.21 to 2.36 Å, where Si had 12 Ca at 3.10 to 3.56 Å (of which 7 Ca are now 4.11 to 4.80 Å away), and lies 1.7 Å off the site.", "At a charge of +2 it or the atoms near it can rearrange, but the best such structure that was found misses being stable by 0.28 eV where it comes nearest: it has 5 Ca at 2.33 to 3.05 Å, where Si had 12 Ca at 3.10 to 3.56 Å (of which 7 Ca are now 3.81 to 4.69 Å away), and lies 1.3 Å off the site.", "At a charge of 0 the defect can capture a hole from the valence-band top, which frees 0.33 eV. The atoms then move, by 1.4 amu^½ Å in mass-weighted distance, and give 0.28 eV to phonons, so the emission peaks at 0.05 eV. Of that relaxation, 0.11 eV is the correction for the cell's size, mostly for the ions' polarisation beyond it. The motion and its forces are only those within the cell. By the forces that set off that motion, the phonons' mean energy is 37 meV, and so the Huang–Rhys factor is 7.6. That makes the band 0.24 eV wide at half its height in the cold, and 0.31 eV at 300 K. The two states' parabolas cross 0.00 eV up, which is the classical barrier to capture without light. Any error in HSE06's gap passes into these energies. Stiff modes rule the phonons' mean energy, so the Huang–Rhys factor is a lower bound. By these energies so much of what the capture frees goes to phonons that it would hardly give light, so its peak and width are only for information. In our tests in GaN, this method's emission peaks were 0.15 to 0.9 eV too low.", "No run was made at a negative charge, since the search stops where PBEsol shows no level of the defect's own for more electrons, so such a state isn't ruled out.", "The remaining notes are on the crystal's structure and ground state.", "In r²SCAN, a gap as narrow as this crystal's is often half the real one, or less."]}, "run_times": {"this_property": ["Our DFT code, r²SCAN single point (10 atoms, 48 k-points): 4 s on 4 vCPUs (AMD EPYC).", "Our DFT code, HSE06 single point (10 atoms, 4×4×4 k-mesh): 19 s on 16 vCPUs (AMD EPYC).", "Our DFT code, r²SCAN single point with band energies (10 atoms, 108 k-points, bands at 4 k-points): 10 s on 4 vCPUs (AMD EPYC).", "Our DFT code, r²SCAN DFPT permittivity and Born charges with their ground state (10 atoms, 48 k-points): 64 s on 16 vCPUs (AMD EPYC).", "Our DFT code, r²SCAN DFPT Γ-point phonons with their ground state (10 atoms, 48 k-points): 5.3 min on 16 vCPUs (AMD EPYC).", "pydefect, finite-size charge corrections, 8 runs: 1 to 2 s each on 4 vCPUs (AMD EPYC), summing to 15 s.", "Its runs, timed or not, include those on the perfect crystal, and any on an element, but not those behind its hull of competing phases."]}}